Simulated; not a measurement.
{"formula": "LaMgMnSi2", "space_group": "I-4m2", "property": "relaxed structure and formation energy", "method": {"name": "r²SCAN", "program": "dft", "known_error": "On magnetic metals in our tests, it missed measured formation enthalpies by 0.08 eV per atom and volumes by 2% on average. Its competing phases and elements may have used any of our builds. Put on one zero, their energies agreed within 0.13 meV per atom in nine of ten, but about one magnetic run in fifty ended in another state."}, "notes": ["A learned potential took the relaxation's first steps, and DFT finished it. No distortion of lower symmetry was looked for, except any that an order of spins or orbitals brings, so the crystal may be unstable against one.", "The hull is built from a list of measured and predicted phases of these elements, in the same method. Most of those were relaxed by a learned potential and then loosely by DFT, which in a few left the potential's cell as it was.", "In our tests the cohesive energies of 22 transition metals missed by 0.4 eV per atom on average, and a compound carries its elements' errors in proportion.", "The states at the Fermi level are averaged over about 0.1 eV.", "Our list of phases has no other structure of this formula, so none was compared.", "r²SCAN can give a metal moments that are too large, or that the real one lacks, and can choose the wrong order."], "values": {"formation_energy_eV_per_atom": -0.558, "energy_above_hull_meV_per_atom": 21, "cohesive_energy_eV_per_atom": 4.2, "band_gap_eV": 0.0, "states_at_fermi_level_per_eV_per_atom": 0.28, "unenhanced_sommerfeld_coefficient_mJ_per_K2_per_mol_of_atoms": 0.67, "density_g_per_cm3": 4.56, "volume_Å3_per_atom": 19.96, "magnetic_order": "ferromagnetic", "kind_of_order_is_decided_in_this_method": true, "net_moment_μB_per_formula_unit": 3.57, "dimensions_of_bonding": 3, "is_polar": false, "nearest_neighbours_Å": {"Si–Si": 2.44, "Mg–Si": 2.62, "Mn–Si": 2.62, "La–Si": 3.25}, "neighbours": {"La": "8 Si at 3.25 Å, 4 Mg at 3.48 Å and 4 Mn at 3.48 Å", "Mg": "4 Si at 2.62 Å, 4 Mn at 3.01 Å and 4 La at 3.48 Å", "Mn": "4 Si at 2.62 Å, 4 Mg at 3.01 Å and 4 La at 3.48 Å", "Si": "1 Si at 2.44 Å, 2 Mg at 2.62 Å, 2 Mn at 2.62 Å and 4 La at 3.25 Å"}, "lowest_mixture_of_other_formulas": [{"formula": "LaMg2Si2", "space_group": "P4/mmm", "share_of_atoms": 0.5, "formation_energy_eV_per_atom": -0.527, "structure_is_from": "the Materials Project"}, {"formula": "LaMn2Si2", "space_group": "I4/mmm", "share_of_atoms": 0.5, "formation_energy_eV_per_atom": -0.631, "structure_is_from": "the Materials Project"}], "energy_above_that_mixture_meV_per_atom": 21}, "structure": {"cell": {"a": 4.26, "c": 10.998}, "sites": [["La", "2a", 0, 0, 0], ["Mg", "2c", 0, 0.5, 0.25], ["Mn", "2d", 0, 0.5, 0.75], ["Si", "4e", 0, 0, 0.3889]], "relaxed_in": "r²SCAN", "before_relaxation": {"source": "a calculated one from the Open Quantum Materials Database", "space_group": "I-4m2", "cell": {"a": 4.216, "c": 10.923}, "sites": [["La", "2a", 0, 0, 0], ["Mg", "2c", 0, 0.5, 0.25], ["Mn", "2d", 0, 0.5, 0.75], ["Si", "4e", 0, 0, 0.3882]]}}, "notes_on_the_results": {"notes": ["The formation energy is relative to double hcp La, hcp Mg, antiferromagnetic δ-Mn (lower in r²SCAN than its usual form) and diamond Si."]}, "run_times": {"relaxation_and_ground_state": ["The learned potential PET-OMat, first guess at the structure, which DFT may not use (5 atoms): 10 s on 4 vCPUs (AMD EPYC).", "r²SCAN single point, 6 runs (spin-polarised): from 7 s (5 atoms, 128 k-points) to 17 s (10 atoms, 256 k-points, light settings) on 4 vCPUs (AMD EPYC), summing to 74 s.", "r²SCAN single point, 4 runs (spin-polarised): from 9 s (10 atoms, 288 k-points, light settings) to 23 s (20 atoms, 144 k-points, light settings) on 16 vCPUs (AMD EPYC), summing to 69 s.", "r²SCAN relaxation (5 atoms, 400 k-points, spin-polarised, 6 steps): 27 s on 4 vCPUs (AMD EPYC).", "r²SCAN relaxation, 2 runs (spin-polarised, 5 steps): 21 s (10 atoms, 240 k-points) and 55 s (20 atoms, 120 k-points) on 16 vCPUs (AMD EPYC).", "r²SCAN single point with band energies (5 atoms, 864 k-points, bands at 187 k-points, spin-polarised): 14 s on 16 vCPUs (AMD EPYC).", "Together these used 50 vCPU-minutes."]}}